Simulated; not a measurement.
{"property": "hyperfine couplings of a paramagnetic defect, as ESR and ENDOR would see them", "host": "rutile GeO₂", "formula": "GeO2", "defect": "Hg on a site of Ge", "symbol": "Hg_Ge", "charge": 1, "spin_S": "1/2", "method": "Every coupling is calculated by DFT, and not measured, in the plane-wave PAW program VASP 6.6.1 (a patched build), with the tensors as in Szász, Hornos, Marsman and Gali (Phys. Rev. B 88, 075202). Each is under its method's name: the screened hybrid HSE06; DD-PBE0, an unscreened hybrid with a share of 1/ε∞ = 0.249 of exact exchange (with ε∞ from r²SCAN in our DFT code); the meta-GGA r²SCAN; or the GGA PBEsol. With less exact exchange a trapped carrier tends to spread further. The cell has 144 sites, on r²SCAN's lattice from our DFT code, with the Γ point alone, a cutoff of 400 eV and the PAW files Ge_d_GW, Hg and O. The starting structure and the spin came from an earlier search over sites, shapes and spins, in r²SCAN and HSE06 in our DFT code. HSE06 relaxed it at that spin, aiming at forces under 0.05 eV/Å. Each method was then made self-consistent at that one structure and spin, from HSE06's orbitals. The contact term includes VASP's perturbative term for the core's polarisation at O, which VASP finds with a GGA's potential in every method. It leaves out the frozen core's polarisation at Ge and Hg. The calculation is scalar-relativistic, with no spin–orbit coupling, and so has no g shift and no orbital term. It has no vibrations either. Nuclear spins, moments and abundances are from EasySpin's table, after Stone (IAEA INDC(NDS)-0658 and 0650).", "lab_check": "For nuclei other than transition-metal guests' own, the method passed its check against 73 measured couplings of 45 centres: HSE06's median error in a coupling's size was 7%, with 65 within 30%. DD-PBE0's was 7%, r²SCAN's 10% and PBEsol's 19%. HSE06's median error in 16 measured quadrupole couplings' sizes was 8%, and 58 of 71 centres had the point group of their source's model. Signs weren't checked, and many of the measured values were read from abstracts or from others' tables. Another 8 measured centres have no finished calculation.", "known_error": "In tests in HSE06 on a few centres, the largest coupling of the atom with the most spin changed by up to 7% in a cell twice as large (5 centres, in SiC, AlN, Si₃N₄ and HfO₂), by up to 3% with a higher cutoff and finer grids (9 centres), and by under 1% when relaxed further (10). In the first two of those tests, weaker couplings changed by up to 11% and 6%. All of those were at the Γ point. For five more centres in smaller cells of InGaZnO₄, In₂O₃ and ZnO, three of them at a mean-value point, the higher cutoff and finer grids changed none by over 4%. In narrower gaps the spin reaches further, and the errors are larger: for Se⁺ in Si, in PBEsol, 512 sites on a mesh changed the nearest Si's coupling by about 20%, and a weaker one by over a factor of two. Each PAW file was tested on a few small radicals or free ions, against all-electron X2C in PySCF in the same functional, with the coupling's operator by our own code. Each isotope below has VASP's error in a for the worst test with s-like spin, and for the worst with pure p or d spin, whose a comes from polarisation alone, where there was such a test. Those errors are percentages of the all-electron HSE06 value, and a positive one lies on the side away from zero. With p or d spin, much of r²SCAN's and PBEsol's difference from HSE06 in a is this error in the core's treatment, so b and the atoms' spins compare the functionals more fairly. The field gradients weren't tested in that way. Quadrupole couplings of B, Zn, Ga, Ge and In may be somewhat off. Searching 47 defects again, with three times the random moves, found a state that was over 0.1 eV lower at 5 of their 154 stable charges (3%), all in oxides.", "definitions": "Couplings are for H = S·A·I, with the state's whole spin S, and include the sign of the isotope's magnetic moment. The isotropic part a is the contact term. The axial part b is half of the dipolar principal value of largest size, so an axial tensor has a + 2b along its axis and a − b across it. At g = 2, 28.0 MHz splits a line by 1 mT. Vzz is the electric field gradient's principal value of largest size, and η is |Vxx − Vyy|/|Vzz|. In the methods other than HSE06, b and Vzz are from the principal values whose axes lie nearest to HSE06's. An atom's spin is the net spin, in electrons, of all the space that is nearer to it than to any other atom, so a vacancy's is shared among its neighbours. The parts by angular momentum are those within its PAW sphere, which misses much of a diffuse orbital and can take in some of a neighbour's. Places are in Å from the defect's middle. They and the axes are in the Cartesian frame of the primitive cell below. A small v is a vacancy.", "notes": ["The a of Hg is rough here, as it leaves out the core's polarisation. VASP's term for that is 48% of it in HSE06, 49% of it in DD-PBE0, 71% of it in r²SCAN and 159% of it in PBEsol."], "structure_in_HSE06": {"in_words": "One Hg lies on a 6-fold site of Ge, with 6 O at 2.00 to 2.08 Å.", "atoms_as_element_x_y_z_spin": ["Hg 0.00 0.00 0.00 0.23", "O -0.88 0.88 1.57 0.05", "O 0.88 -0.88 -1.57 0.05", "O 0.88 -0.88 1.57 0.05", "O -0.88 0.88 -1.57 0.05", "O -1.47 -1.47 0.00 0.23", "O 1.47 1.47 0.00 0.23"]}, "spin_on_all_atoms_by_element": {"HSE06": {"Ge": 0.0, "Hg": 0.23, "O": 0.76}, "DD-PBE0": {"Ge": 0.0, "Hg": 0.23, "O": 0.76}, "r²SCAN": {"Ge": 0.01, "Hg": 0.24, "O": 0.75}, "PBEsol": {"Ge": 0.01, "Hg": 0.24, "O": 0.75}}, "isotopes": {"¹⁹⁹Hg": {"I": "1/2", "γ/2π_MHz/T": 7.712, "natural_abundance_percent": 16.87, "tests_on_radicals": {"with s-like spin": {"all_electron_a_in_HSE06_MHz": 6331, "VASP's_error_percent": {"HSE06": 7, "r²SCAN": 8, "PBEsol": 13}}, "VASP's_error_in_b_in_HSE06_percent": 9}}, "¹⁷O": {"I": "5/2", "γ/2π_MHz/T": -5.774, "Q_barn": -0.0256, "natural_abundance_percent": 0.038, "tests_on_radicals": {"with s-like spin": {"all_electron_a_in_HSE06_MHz": -275, "VASP's_error_percent": {"HSE06": 3, "r²SCAN": 15, "PBEsol": 6}}, "with pure p spin": {"all_electron_a_in_HSE06_MHz": -58.8, "VASP's_error_percent": {"HSE06": 5, "r²SCAN": 69, "PBEsol": 19}}, "VASP's_error_in_b_in_HSE06_percent": 2}}, "⁷³Ge": {"I": "9/2", "γ/2π_MHz/T": -1.49, "Q_barn": -0.19, "natural_abundance_percent": 7.73, "tests_on_radicals": {"with s-like spin": {"all_electron_a_in_HSE06_MHz": -209, "VASP's_error_percent": {"HSE06": -3, "r²SCAN": -4, "PBEsol": 0}}, "with pure p spin": {"all_electron_a_in_HSE06_MHz": -60.2, "VASP's_error_percent": {"HSE06": -12, "r²SCAN": -18, "PBEsol": 1}}, "VASP's_error_in_b_in_HSE06_percent": -1}}}, "about_the_shells": "No symmetry was imposed on the runs. The approximate point group has those of the crystal's operations that keep the nearby atoms within 0.07 Å (0.2 Å in a flexible network, if its bonds match), and the main spins and their couplings within 15%, in HSE06 or on a mesh if one was run. Spins and tensors are averaged over it, since the supercell and its k-point often have less symmetry than the defect. Where they split like nuclei by more than that, the group found is too low. A shell is the nuclei of one element that lie about as far from the defect's middle and whose principal values match within about 5% of the largest, by symmetry or by chance. Its values are their mean, and its place, neighbours and axis are those of one of them. Only the defect's own atoms, those with the most spin and the most strongly coupled are given, and none that lies nearly as close to the defect's image in the next cell. The values are for one frozen structure, whose spin can be gathered on fewer atoms than ESR finds. A real centre that hops or tunnels between like distortions shows their average, and one on another of the host's sites may differ.", "approximate_point_group": "D2h", "shells": [{"nucleus": "¹⁹⁹Hg", "count": 1, "role": "the defect's own and the one with the most spin in HSE06", "place_Å": "0.00 0.00 0.00", "neighbours": "6 O at 2.00 to 2.08 Å", "spin_on_each_atom": {"HSE06": 0.234, "DD-PBE0": 0.235, "r²SCAN": 0.244, "PBEsol": 0.237}, "spin_in_its_sphere_in_HSE06": {"s": -0.015, "p": -0.02, "d": 0.256}, "isotropic_a_MHz": {"HSE06": -1054, "DD-PBE0": -1047, "r²SCAN": -722, "PBEsol": -300}, "axial_b_MHz": {"HSE06": 140, "DD-PBE0": 141, "r²SCAN": 136, "PBEsol": 136}, "principal_values_in_HSE06_MHz": [-1249, -1139, -774], "axis_of_b_in_HSE06": "0.71 0.71 0.00"}, {"nucleus": "¹⁷O", "count": 2, "place_Å": "-1.47 -1.47 0.00", "from_the_nearest_atom_with_the_most_spin_Å": 2.08, "neighbours": "2 Ge at 1.83 Å and 1 Hg at 2.08 Å", "spin_on_each_atom": {"HSE06": 0.229, "DD-PBE0": 0.229, "r²SCAN": 0.216, "PBEsol": 0.202}, "spin_in_its_sphere_in_HSE06": {"s": 0.012, "p": 0.205}, "isotropic_a_MHz": {"HSE06": -89.1, "DD-PBE0": -88.9, "r²SCAN": -97.1, "PBEsol": -76.4}, "core's_part_of_a_in_HSE06_MHz": 32.9, "axial_b_MHz": {"HSE06": -39.8, "DD-PBE0": -39.8, "r²SCAN": -37.2, "PBEsol": -33.6}, "principal_values_in_HSE06_MHz": [-169, -49.8, -48.7], "axis_of_b_in_HSE06": "0.71 0.71 0.00", "quadrupole_coupling_eQVzz/h_MHz": {"HSE06": 9.38, "DD-PBE0": 9.37, "r²SCAN": 9.08, "PBEsol": 8.96}, "η_in_HSE06": 0.33}, {"nucleus": "¹⁷O", "count": 4, "place_Å": "0.88 -0.88 1.57", "from_the_nearest_atom_with_the_most_spin_Å": 2.0, "neighbours": "2 Ge at 1.87 to 1.94 Å and 1 Hg at 2.00 Å", "spin_on_each_atom": {"HSE06": 0.046, "DD-PBE0": 0.045, "r²SCAN": 0.047, "PBEsol": 0.045}, "spin_in_its_sphere_in_HSE06": {"s": 0.002, "p": 0.041}, "isotropic_a_MHz": {"HSE06": -11.7, "DD-PBE0": -11.6, "r²SCAN": -16.2, "PBEsol": -10.7}, "core's_part_of_a_in_HSE06_MHz": 6.78, "axial_b_MHz": {"HSE06": -8.59, "DD-PBE0": -8.59, "r²SCAN": -8.74, "PBEsol": -8.0}, "principal_values_in_HSE06_MHz": [-28.9, -3.23, -2.94], "axis_of_b_in_HSE06": "0.38 -0.38 0.84", "quadrupole_coupling_eQVzz/h_MHz": {"HSE06": 11.5, "DD-PBE0": 11.5, "r²SCAN": 11.0, "PBEsol": 10.8}, "η_in_HSE06": 0.76}, {"nucleus": "¹⁷O", "count": 2, "place_Å": "-3.09 -3.09 0.00", "from_the_nearest_atom_with_the_most_spin_Å": 4.38, "neighbours": "3 Ge at 1.86 to 1.89 Å", "spin_on_each_atom": {"HSE06": 0.039, "DD-PBE0": 0.039, "r²SCAN": 0.041, "PBEsol": 0.042}, "spin_in_its_sphere_in_HSE06": {"s": 0.002, "p": 0.035}, "isotropic_a_MHz": {"HSE06": -12.5, "DD-PBE0": -12.5, "r²SCAN": -17.0, "PBEsol": -15.0}, "core's_part_of_a_in_HSE06_MHz": 5.8, "axial_b_MHz": {"HSE06": -7.23, "DD-PBE0": -7.19, "r²SCAN": -7.45, "PBEsol": -7.32}, "principal_values_in_HSE06_MHz": [-27.0, -5.35, -5.19], "axis_of_b_in_HSE06": "0.71 0.71 0.00", "quadrupole_coupling_eQVzz/h_MHz": {"HSE06": 8.14, "DD-PBE0": 8.12, "r²SCAN": 7.96, "PBEsol": 7.94}, "η_in_HSE06": 0.12}, {"nucleus": "⁷³Ge", "count": 4, "place_Å": "-2.25 -2.25 1.47", "from_the_nearest_atom_with_the_most_spin_Å": 3.5, "neighbours": "6 O at 1.83 to 1.91 Å", "spin_on_each_atom": {"HSE06": 0.0, "DD-PBE0": 0.0, "r²SCAN": 0.0, "PBEsol": 0.002}, "spin_in_its_sphere_in_HSE06": {"s": -0.001, "d": 0.002}, "isotropic_a_MHz": {"HSE06": 4.76, "DD-PBE0": 4.74, "r²SCAN": 2.86, "PBEsol": -0.03}, "axial_b_MHz": {"HSE06": -0.35, "DD-PBE0": -0.35, "r²SCAN": -0.33, "PBEsol": -0.37}, "principal_values_in_HSE06_MHz": [5.17, 5.05, 4.06], "axis_of_b_in_HSE06": "-0.46 -0.46 0.76", "quadrupole_coupling_eQVzz/h_MHz": {"HSE06": 26.4, "DD-PBE0": 26.4, "r²SCAN": 25.3, "PBEsol": 24.9}, "η_in_HSE06": 0.26}, {"nucleus": "⁷³Ge", "count": 2, "place_Å": "0.00 0.00 2.96", "from_the_nearest_atom_with_the_most_spin_Å": 2.96, "neighbours": "6 O at 1.84 to 1.92 Å", "spin_on_each_atom": {"HSE06": 0.0, "DD-PBE0": 0.0, "r²SCAN": 0.0, "PBEsol": 0.0}, "spin_in_its_sphere_in_HSE06": {"s": -0.001, "p": -0.001, "d": 0.001}, "isotropic_a_MHz": {"HSE06": 2.43, "DD-PBE0": 2.42, "r²SCAN": 2.46, "PBEsol": 1.86}, "axial_b_MHz": {"HSE06": -0.04, "DD-PBE0": -0.04, "r²SCAN": -0.04, "PBEsol": -0.04}, "principal_values_in_HSE06_MHz": [2.48, 2.46, 2.36], "quadrupole_coupling_eQVzz/h_MHz": {"HSE06": -20.6, "DD-PBE0": -20.6, "r²SCAN": -19.9, "PBEsol": -19.7}, "η_in_HSE06": 0.77}, {"nucleus": "⁷³Ge", "count": 4, "place_Å": "2.25 -2.25 1.44", "from_the_nearest_atom_with_the_most_spin_Å": 3.49, "neighbours": "6 O at 1.86 to 1.94 Å", "spin_on_each_atom": {"HSE06": 0.0, "DD-PBE0": 0.0, "r²SCAN": 0.0, "PBEsol": 0.0}, "isotropic_a_MHz": {"HSE06": 0.56, "DD-PBE0": 0.56, "r²SCAN": 0.4, "PBEsol": 0.2}, "axial_b_MHz": {"HSE06": -0.06, "DD-PBE0": -0.06, "r²SCAN": -0.06, "PBEsol": -0.06}, "principal_values_in_HSE06_MHz": [0.62, 0.61, 0.44], "axis_of_b_in_HSE06": "-0.69 0.69 -0.22", "quadrupole_coupling_eQVzz/h_MHz": {"HSE06": 18.8, "DD-PBE0": 18.9, "r²SCAN": 17.0, "PBEsol": 16.5}, "η_in_HSE06": 0.74}], "agreement_between_methods": {"about": "Each is against HSE06. The overlap is 1 − Σ|s − s′|/Σ(|s| + |s′|) over all atoms, and is 1 where their spins are the same. The counts and the mean are over the shells above that have a principal value of 5 MHz or more in HSE06, and the mean is of the changes' sizes, in the principal value whose axis lies nearest to that of HSE06's largest. DD-PBE0 has nearly HSE06's share of exact exchange in this host, so their agreement is little test.", "DD-PBE0": {"overlap_of_the_atoms'_spins": 1.0, "shells_with_the_same_sign_of_a": "5 of 5", "same_strongest_shell": true, "mean_change_in_the_largest_principal_value_percent": 0}, "r²SCAN": {"overlap_of_the_atoms'_spins": 0.97, "shells_with_the_same_sign_of_a": "5 of 5", "same_strongest_shell": true, "mean_change_in_the_largest_principal_value_percent": 20}, "PBEsol": {"overlap_of_the_atoms'_spins": 0.94, "shells_with_the_same_sign_of_a": "4 of 5", "same_strongest_shell": true, "mean_change_in_the_largest_principal_value_percent": 37}}, "host_crystal": {"space_group": "P4_2/mnm", "primitive_cell_Å": ["0.0000 0.0000 2.8701", "4.4116 0.0000 0.0000", "0.0000 4.4116 0.0000"], "supercell_matrix": [[3, 0, 2], [-3, 2, 0], [-3, 0, 2]], "nearest_image_Å": 12.3}, "run_times": ["a rough start in PBEsol or PBEsol+U, an HSE06 relaxation, and the couplings in HSE06 and then in the three other methods, in VASP (144 atoms): 8,764 s on 16 vCPUs (AMD EPYC)."]}